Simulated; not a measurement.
{"formula": "PbNb3S6", "space_group": "P6_3/mcm", "property": "surface energy and work function", "of": {"face": "(0 0 0 1)", "termination": "half a plane of Pb, with 3 S at 2.18 Å beneath it as cut"}, "method": {"name": "r²SCAN on a slab", "program": "dft", "known_error": "In our r²SCAN tests, work functions were 0.2 eV too low on average and up to 0.7 (37 faces of 16 crystals), and five elements' mean surface energies within 21% of measurement; compounds' are untested."}, "notes": ["The surface stress is rough: in our test on one face of a metal, it went from 0.8 to 1.9 N/m with the mesh and the thickness.", "The cut leaves half of one plane on each side, and a face that ends in a whole plane can have very different values.", "The cut breaks 10.2 Pb–S (2.93 Å) bonds per nm², for the two new faces together.", "The slab is bare and stoichiometric. A learned potential (PET-OMat) chose its cut and starting positions, from which r²SCAN relaxed it. A reconstruction may have been missed, and no other thickness was tried.", "The values leave out spin–orbit coupling."], "caution": "Some of these results are doubtful; see the notes after them.", "values": {"surface_energy_J_per_m2": 0.26, "work_function_eV": 3.86, "tensile_surface_stress_averaged_over_directions_N_per_m": -0.1, "outer_atoms_move_out_from_slab_middle_A": {"Pb": -0.42}}, "structure": {"cell": {"a": 5.842, "c": 14.881}, "sites": [["Pb", "2b", 0, 0, 0], ["Nb", "2a", 0, 0, 0.25], ["Nb", "4c", "1/3", "2/3", 0.25], ["S", "12k", 0.3359, 0, 0.1462]], "relaxed_in": "r²SCAN", "starting_structure": "a calculated one from the Materials Project", "slab": {"atoms": 40, "thickness_A": 14.9, "surface_cell": {"a": 5.84, "b": 10.12, "gamma": 90.0}}}, "ground_state": {"method": "r²SCAN", "program": "dft", "energy_above_hull_meV_per_atom": 0, "magnetic_order": "none"}, "notes_on_the_results": {"notes": ["The atoms of so soft a crystal can stay where the learned potential left them, with forces under the limit, so the outer atoms' moves are unsure."]}, "run_times": {"this_property": ["The learned potential PET-OMat, first guess at the structure, which DFT may not use (20 atoms): 8 s on 4 vCPUs (AMD EPYC).", "The learned potential PET-OMat, screening and relaxations of candidate slabs, 4 runs: from 61 s (at most 112 atoms, 1 face) to 4.1 min (at most 200 atoms, 2 faces) on 16 vCPUs, summing to 9.5 min.", "r²SCAN relaxation in a fixed cell, 4 runs (cell with vacuum): from 54 s (60 atoms, 21 k-points, 6 steps) to 4.5 min (60 atoms, 21 k-points, 7 steps) on 16 vCPUs (Intel Xeon), summing to 11 min.", "r²SCAN single point, 7 runs: from 47 s to 4.2 min (both of those: 60 atoms, 40 k-points, cell with vacuum) on 16 vCPUs (Intel Xeon), summing to 14 min.", "Together these used 9.2 vCPU-hours.", "These runs were for 4 cuts of its faces together."]}}